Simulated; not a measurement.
{"material": "amorphous SiO₂/largely crystalline HfO₂ with an oxide layer of 75% Ta and 25% Sr", "family": "dipole layers between amorphous silica and largely crystalline hafnia", "design": {"dopant": "Ta", "codopant": "Sr", "share": 25}, "added_cations_1e14_per_cm2": {"Sr": 1.81, "Ta": 5.44}, "method": "Learned potentials made this structure. NEP89 quenched the two films, and PET-MAD relaxed them, and then, with every mass set to 25 u, melted the middle of the stack at 5000 K, held it at 3200 K for 4.5 ps, cooled it to 1400 K in 9 ps and then to 100 K, and relaxed it. r²SCAN at 500 eV (PAW, Γ point, dipole correction) then relaxed it for up to 12 steps, towards 0.12 eV/Å. Atoms tagged 0 stayed where the potentials put them, and those tagged 2 moved as one body. The undoped stacks' and crystalline oxides' values were calculated beforehand in the DFT code, with the same PAW files. A threshold shift is the vacuum step of a blank, which is the same stack with a layer of HfO₂, less this stack's.", "check_against_measurements": "This method missed its check: for six elements, differences between mean shifts were 0.32 V off, where 0.25 was allowed and predicting no change gives 0.44. That supports a large change's direction, and not its size. The other quantities are unchecked. Measured with Sr alone, in other stacks: the most negative of five caps of unknown dose (Kirsch et al., Applied Physics Letters, 2008), whose shifts were 0.25 to 0.6 V in size (Sivasubramani et al., VLSI Symposium 2007).", "limits": "There is no silicon channel, gate metal or fixed charge, and the layer was put at the interface by hand. The potentials have no explicit long-range electrostatics. PET-MAD's energies favour large dipoles more than r²SCAN's do, so it probably exaggerates differences between layers. The slab's free faces can set its gap. The melt's height is fixed by an assumed volume for each oxide, which the added thickness mostly repeats.", "note": "This is one small glass. Its step scatters from glass to glass by 0.6 to 1.2 V, depending on the layer, so only the mean of many is a prediction. A state's shares are as the DFT code divides it among the atoms, and another division would give other shares.", "zero_of_the_shifts": "The blank only adds HfO₂ to HfO₂, which should shift nothing, yet its vacuum step lies 0.26 ± 0.05 V from that of the stack with no layer, for an unknown cause. So the zero of these shifts is unsure by about that much, and those from the blank were mostly more negative than the measured ones.", "threshold_shift_of_all_cells_V": {"mean": -0.465, "standard_error": 0.065, "cells": 127, "mean_from_the_stack_with_no_layer": -0.205}, "r2SCAN": {"vacuum_step_hafnia_less_silica_eV": -1.812, "slab_gap_eV": 3.635, "highest_filled_state_shares": {"O": 0.94, "Si": 0.04, "Hf": 0.0, "Ta": 0.0, "Sr": 0.01}, "lowest_empty_state_shares": {"O": 0.39, "Si": 0.0, "Hf": 0.57, "Ta": 0.03, "Sr": 0.0}, "threshold_shift_V": 0.186, "largest_force_left_eV_per_angstrom": 0.057, "dopants": {"Sr": {"effective_coordination_number": 4.77, "oxygen_bond_angstrom": 2.538, "share_of_its_oxygens_on_Si": 0.64, "share_of_its_oxygens_on_Hf": 0.36}, "Ta": {"effective_coordination_number": 4.98, "oxygen_bond_angstrom": 1.931, "share_of_its_oxygens_on_Si": 0.24, "share_of_its_oxygens_on_Hf": 0.66}}, "Si_O_Si_bridges": 42, "oxygens_on_one_Si": 12, "O_O_bonds": 0}, "structure_from_the_learned_potentials": {"cell_angstrom": [10.5, 10.5, 30.0], "elements": "O Si O O O O O O O O O O O Si Si Si O O Si Si O O O O Si Si O Si Si O Si O Si O O O O Si O Si Si O O O Si O O O O O Si O O O O O O O Si O Si O Si O O Si Si Si Si O O O O Hf O O O Hf O O O Hf O O Hf O O Hf Hf O O Hf O O O O Hf O O O O Hf Hf O Hf O Hf Hf O Hf O O O Hf O O Hf O O Hf O O O Hf Hf O Hf O O O O Hf Hf O O Hf O O O O O Hf O O Ta O O O O Ta O Ta Ta O O O O O Sr O O Ta Sr O O Ta O O O", "tags": "1001100011101111001100100000111001101100011111010110100111100001110011001211212221112211222111111221212222212112122211212211211122122112211122211111111111111111111111111", "positions_angstrom": [[7.07, 0.938, 12.644], [8.002, 7.991, 6.378], [7.133, 3.147, 7.749], [7.841, 6.552, 9.838], [1.237, 8.193, 10.905], [8.863, 3.274, 5.841], [6.727, 7.056, 5.991], [1.797, 2.548, 8.828], [10.023, 7.556, 12.801], [4.808, 5.166, 15.484], [3.708, 8.806, 10.96], [3.029, 1.208, 6.914], [0.189, 10.094, 12.402], [7.361, 0.182, 14.04], [9.68, 3.641, 12.043], [2.615, 7.852, 11.703], [7.755, 9.486, 5.716], [6.931, 1.698, 5.492], [3.403, 2.74, 11.926], [0.94, 9.02, 17.437], [6.109, 5.636, 8.124], [7.339, 0.576, 7.852], [10.396, 3.632, 10.531], [2.779, 5.827, 8.73], [5.842, 5.8, 6.537], [6.678, 1.872, 8.619], [9.803, 2.257, 8.297], [6.895, 0.259, 6.294], [4.793, 9.197, 9.872], [1.914, 2.044, 18.915], [9.92, 6.191, 13.655], [10.271, 7.116, 8.509], [10.006, 3.238, 6.978], [1.672, 9.72, 16.168], [5.194, 5.52, 10.42], [5.298, 10.439, 6.296], [2.761, 1.718, 15.102], [6.168, 1.153, 11.318], [10.113, 4.796, 7.424], [2.876, 5.554, 7.13], [8.895, 7.682, 9.168], [7.012, 1.972, 10.186], [8.121, 3.831, 12.129], [5.765, 10.263, 10.614], [10.399, 8.653, 11.647], [6.873, 7.56, 16.373], [8.03, 8.326, 7.963], [3.235, 3.815, 10.695], [1.516, 6.285, 6.545], [7.89, 9.163, 13.714], [0.644, 1.095, 11.956], [4.183, 9.732, 8.462], [4.863, 2.027, 11.727], [0.881, 2.665, 6.329], [4.234, 6.1, 6.406], [9.271, 8.644, 10.442], [7.436, 10.231, 17.191], [2.226, 1.616, 12.051], [3.502, 5.348, 10.198], [3.01, 3.944, 6.936], [10.464, 6.344, 7.085], [6.355, 4.455, 5.722], [4.367, 0.51, 7.5], [10.409, 4.886, 12.87], [0.319, 1.05, 10.366], [6.248, 6.42, 9.505], [2.219, 2.569, 7.248], [7.271, 3.165, 6.136], [0.329, 2.423, 9.536], [5.654, 7.903, 9.466], [9.401, 7.14, 6.079], [5.075, 1.674, 8.402], [0.213, 10.144, 20.639], [9.017, 10.155, 24.08], [3.83, 2.163, 20.785], [9.293, 1.682, 18.81], [5.517, 8.692, 22.686], [7.523, 8.575, 18.439], [2.017, 0.915, 22.5], [2.018, 3.44, 22.688], [7.268, 0.949, 24.456], [5.454, 0.898, 20.365], [4.133, 0.077, 17.226], [5.543, 2.067, 18.642], [7.266, 7.573, 22.976], [3.766, 6.2, 24.448], [7.238, 6.91, 20.888], [5.844, 1.077, 16.689], [2.018, 10.157, 24.081], [3.768, 9.007, 24.508], [9.015, 0.909, 22.497], [7.24, 3.506, 18.596], [7.333, 1.754, 20.811], [9.893, 9.605, 17.468], [0.327, 7.313, 20.849], [8.75, 4.279, 19.609], [4.108, 8.871, 18.748], [3.768, 0.949, 24.451], [2.018, 8.69, 22.689], [2.204, 4.668, 15.771], [5.518, 6.166, 22.495], [3.806, 3.532, 19.164], [3.767, 2.324, 22.981], [9.017, 3.435, 22.692], [5.518, 4.909, 24.077], [7.264, 3.759, 24.506], [3.766, 7.576, 22.978], [2.274, 1.115, 16.927], [7.266, 9.007, 24.503], [1.946, 6.072, 20.356], [1.938, 9.68, 18.631], [0.269, 3.756, 24.506], [0.295, 1.598, 16.651], [5.518, 10.158, 24.08], [9.019, 8.686, 22.688], [0.265, 6.197, 24.456], [9.14, 6.19, 20.367], [3.664, 7.445, 20.389], [9.021, 6.159, 22.495], [1.925, 0.605, 20.386], [2.012, 6.164, 22.498], [3.768, 3.759, 24.506], [4.089, 7.758, 16.961], [0.203, 3.463, 19.199], [0.267, 7.57, 22.982], [0.359, 4.829, 20.638], [5.36, 6.075, 20.334], [1.836, 4.813, 18.626], [0.268, 9.006, 24.508], [7.267, 6.2, 24.448], [3.71, 10.173, 20.389], [2.017, 4.908, 24.079], [7.266, 2.322, 22.982], [8.855, 7.166, 18.692], [5.821, 7.389, 18.764], [0.268, 2.321, 22.98], [5.517, 3.441, 22.686], [4.317, 5.39, 18.337], [5.85, 4.187, 19.917], [0.231, 2.145, 20.879], [5.52, 0.915, 22.499], [9.018, 4.907, 24.08], [0.265, 0.947, 24.452], [7.645, 2.243, 16.994], [9.082, 0.89, 16.809], [2.922, 6.295, 11.333], [10.246, 2.222, 12.692], [10.189, 4.387, 17.342], [8.563, 0.808, 14.952], [9.147, 0.684, 20.476], [5.679, 7.24, 13.753], [3.702, 3.387, 15.272], [5.309, 6.187, 16.97], [3.515, 2.889, 17.198], [5.414, 2.564, 15.377], [1.094, 7.382, 17.547], [8.27, 6.126, 13.998], [3.528, 4.874, 20.724], [6.142, 4.651, 12.945], [3.644, 3.599, 13.3], [2.547, 8.088, 13.245], [0.929, 5.582, 16.716], [3.706, 9.1, 14.878], [5.998, 10.453, 14.912], [5.822, 9.808, 19.18], [7.228, 7.612, 14.523], [0.079, 6.279, 15.144], [6.795, 5.017, 17.464], [8.205, 9.697, 19.979]]}, "structure_after_r2SCAN": {"cell_angstrom": [10.5, 10.5, 30.0], "elements": "O Si O O O O O O O O O O O Si Si Si O O Si Si O O O O Si Si O Si Si O Si O Si O O O O Si O Si Si O O O Si O O O O O Si O O O O O O O Si O Si O Si O O Si Si Si Si O O O O Hf O O O Hf O O O Hf O O Hf O O Hf Hf O O Hf O O O O Hf O O O O Hf Hf O Hf O Hf Hf O Hf O O O Hf O O Hf O O Hf O O O Hf Hf O Hf O O O O Hf Hf O O Hf O O O O O Hf O O Ta O O O O Ta O Ta Ta O O O O O Sr O O Ta Sr O O Ta O O O", "tags": "1001100011101111001100100000111001101100011111010110100111100001110011001211212221112211222111111221212222212112122211212211211122122112211122211111111111111111111111111", "positions_angstrom": [[7.036, 1.013, 12.574], [8.002, 7.991, 6.378], [7.133, 3.147, 7.749], [7.84, 6.56, 9.847], [1.22, 8.227, 10.832], [8.863, 3.274, 5.841], [6.727, 7.056, 5.991], [1.797, 2.548, 8.828], [9.952, 7.58, 12.692], [4.691, 5.258, 15.31], [3.703, 8.796, 10.961], [3.029, 1.208, 6.914], [0.185, 10.106, 12.382], [7.293, 0.234, 13.947], [9.674, 3.655, 12.01], [2.572, 7.84, 11.653], [7.755, 9.486, 5.716], [6.931, 1.698, 5.492], [3.371, 2.747, 11.842], [0.835, 9.1, 17.279], [6.109, 5.636, 8.124], [7.339, 0.576, 7.852], [10.422, 3.644, 10.519], [2.779, 5.827, 8.73], [5.842, 5.8, 6.537], [6.678, 1.872, 8.619], [9.803, 2.257, 8.297], [6.895, 0.259, 6.294], [4.785, 9.184, 9.865], [1.728, 2.13, 18.719], [9.83, 6.23, 13.554], [10.271, 7.116, 8.509], [10.006, 3.238, 6.978], [1.562, 9.795, 16.008], [5.185, 5.527, 10.418], [5.298, 10.439, 6.296], [2.631, 1.828, 14.924], [6.129, 1.164, 11.262], [10.113, 4.796, 7.424], [2.876, 5.554, 7.13], [8.895, 7.682, 9.168], [7.0, 1.994, 10.174], [8.116, 3.836, 12.059], [5.765, 10.249, 10.595], [10.388, 8.693, 11.585], [6.738, 7.611, 16.192], [8.03, 8.326, 7.963], [3.229, 3.809, 10.613], [1.516, 6.285, 6.545], [7.846, 9.234, 13.611], [0.618, 1.111, 11.936], [4.183, 9.732, 8.462], [4.807, 2.001, 11.658], [0.881, 2.665, 6.329], [4.234, 6.1, 6.406], [9.252, 8.698, 10.395], [7.354, 10.257, 16.996], [2.202, 1.626, 11.994], [3.497, 5.352, 10.179], [3.01, 3.944, 6.936], [10.464, 6.344, 7.085], [6.355, 4.455, 5.722], [4.367, 0.51, 7.5], [10.376, 4.909, 12.842], [0.283, 1.056, 10.352], [6.249, 6.419, 9.504], [2.219, 2.569, 7.248], [7.271, 3.165, 6.136], [0.328, 2.429, 9.525], [5.644, 7.896, 9.454], [9.401, 7.14, 6.079], [5.075, 1.674, 8.402], [0.06, 10.252, 20.479], [8.834, 10.288, 23.871], [3.641, 2.289, 20.592], [9.204, 1.745, 18.629], [5.334, 8.824, 22.478], [7.375, 8.654, 18.275], [1.834, 1.047, 22.291], [1.835, 3.573, 22.479], [7.084, 1.081, 24.247], [5.276, 1.038, 20.156], [3.962, 0.186, 17.044], [5.328, 2.209, 18.45], [7.083, 7.706, 22.767], [3.582, 6.332, 24.238], [7.066, 7.046, 20.669], [5.74, 1.105, 16.578], [1.834, 10.29, 23.872], [3.585, 9.14, 24.298], [8.832, 1.042, 22.288], [7.053, 3.608, 18.435], [7.165, 1.888, 20.577], [9.798, 9.691, 17.309], [0.14, 7.426, 20.644], [8.586, 4.374, 19.411], [3.955, 9.01, 18.534], [3.584, 1.082, 24.242], [1.834, 8.822, 22.48], [2.073, 4.79, 15.587], [5.335, 6.298, 22.286], [3.633, 3.674, 18.985], [3.584, 2.457, 22.772], [8.834, 3.568, 22.482], [5.334, 5.041, 23.868], [7.081, 3.892, 24.297], [3.582, 7.708, 22.769], [2.122, 1.229, 16.732], [7.083, 9.14, 24.294], [1.768, 6.213, 20.143], [1.8, 9.772, 18.48], [0.085, 3.889, 24.297], [0.165, 1.697, 16.445], [5.335, 10.291, 23.871], [8.836, 8.819, 22.479], [0.081, 6.33, 24.247], [8.967, 6.277, 20.165], [3.49, 7.578, 20.198], [8.837, 6.291, 22.286], [1.771, 0.71, 20.194], [1.828, 6.296, 22.288], [3.585, 3.891, 24.297], [3.959, 7.884, 16.753], [0.048, 3.561, 19.005], [0.084, 7.702, 22.772], [0.199, 4.946, 20.431], [5.171, 6.208, 20.132], [1.693, 4.901, 18.448], [0.085, 9.139, 24.299], [7.083, 6.333, 24.239], [3.578, 10.303, 20.194], [1.834, 5.04, 23.87], [7.083, 2.454, 22.773], [8.702, 7.234, 18.479], [5.647, 7.537, 18.581], [0.084, 2.454, 22.771], [5.334, 3.574, 22.477], [4.153, 5.54, 18.158], [5.667, 4.318, 19.741], [0.058, 2.262, 20.69], [5.337, 1.048, 22.29], [8.834, 5.039, 23.871], [0.082, 1.079, 24.243], [7.495, 2.282, 16.9], [8.98, 0.959, 16.676], [2.885, 6.286, 11.303], [10.233, 2.242, 12.675], [10.06, 4.452, 17.154], [8.467, 0.917, 14.83], [8.994, 0.777, 20.292], [5.63, 7.315, 13.557], [3.589, 3.489, 15.144], [5.165, 6.313, 16.779], [3.302, 3.027, 17.04], [5.278, 2.626, 15.321], [1.002, 7.467, 17.448], [8.173, 6.137, 13.842], [3.347, 5.015, 20.543], [6.136, 4.635, 12.88], [3.616, 3.653, 13.177], [2.435, 8.057, 13.191], [0.808, 5.667, 16.576], [3.592, 9.244, 14.691], [5.907, 10.526, 14.781], [5.671, 9.996, 18.904], [7.163, 7.658, 14.352], [-0.081, 6.417, 15.059], [6.622, 5.115, 17.306], [8.036, 9.792, 19.809]]}, "run_times": ["melt and quench of 2 cells with the learned potential PET-MAD, 64 runs (169 atoms): 2,132 to 3,980 s each on 4 vCPUs (AMD EPYC, Intel Xeon).", "r²SCAN relaxation, 128 runs (169 atoms): 130 to 752 s each on 16 vCPUs (AMD EPYC, Intel Xeon).", "HSE06 single point, 4 runs (169 atoms): 419 to 652 s each on 16 vCPUs (AMD EPYC)."]}